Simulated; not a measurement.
{"formula": "RuGa2", "space_group": "Fddd", "property": "point defect", "of": {"defect": "Si on Ga's site"}, "method": {"name": "HSE06 supercell at one k-point, with the atoms held where r²SCAN left them after a search in PBEsol, and corrected for its size", "program": "VASP 6.6.1, with our DFT code for the band gap and the permittivities, and pydefect 0.10.1 for the correction", "known_error": "Twenty donors' levels were 0.13 eV from measured ones on average, but the eight deeper than 0.1 eV were 0.3 off and the worst 1.2."}, "notes": ["Charges from +1 to −1 were calculated, in a supercell of 48 atoms whose images lie 9.5 Å apart. There, at one mean-value k-point, away from Γ, VASP relaxed eight defect structures with PBEsol, and then, with r²SCAN, the best at each charge that the defect held. A relaxation stops, often at its first step in the second functional, once it is predicted to gain under 4 meV more in the first or 8 meV in the second, and that gain is counted. One that runs out of steps may have up to 50 meV left. The size correction (after Kumagai and Oba) uses a static permittivity of 39 to 95 by axis.", "Only the nearest neighbours are listed, so longer bonds may be left out.", "A shallow level's depth isn't the hybrid's own, since the model takes its mass and permittivity from the study in r²SCAN.", "The remaining notes are on the crystal's structure and ground state.", "In an intermetallic compound, boride, carbide or silicide of a transition metal, the gap in r²SCAN can be too wide as well as too narrow."], "caution": "Some of these results are doubtful; see the notes after them.", "values": {"host_band_gap_eV": 0.58, "stable_charges": [1, 0], "transition_levels": [{"charges": "+1/0", "above_valence_band_eV": 0.58, "below_conduction_band_eV": 0.0, "kind": "shallow donor"}]}, "structure": {"origin_choice": 2, "cell": {"a": 4.726, "b": 8.186, "c": 8.682}, "sites": [["Ru", "8a", 0.125, 0.125, 0.125], ["Ga", "16f", 0.125, 0.4556, 0.125]], "relaxed_in": "r²SCAN", "starting_structure": "a calculated one from the Materials Project"}, "ground_state": {"method": "r²SCAN", "program": "our DFT code", "energy_above_hull_meV_per_atom": 0, "magnetic_order": "none"}, "notes_on_the_results": {"notes": ["VASP then ran HSE06 on two of the defect's structures and on the perfect cell, with the atoms held. Those are the states that were stable in r²SCAN or might become so, and the hybrid hasn't tested any other charge. The valence-band top is the perfect cell's highest level, moved by r²SCAN's step from its k-point to the true top, and the gap of 0.6 eV is HSE06's by our DFT code.", "As the Fermi level rises through the gap, the defect's charge goes from +1 to 0. (+1/0) is shallow: no deeper state of its electron was found, and a hydrogen-like model with a calculated band mass of 2.3 free-electron masses binds it by under 0.01 eV. No negative state was found to be stable in the gap.", "Counting from the valence-band top, the study from r²SCAN's energies, in the same gap, has (+1/0) shallow, under 0.01 eV from the conduction-band bottom by a hydrogen-like model.", "At a charge of +1, it has 5 Ru at 2.48 to 2.70 Å and 5 Ga at 2.58 to 2.80 Å, where Ga had 5 Ru at 2.56 to 2.74 Å and 5 Ga at 2.58 to 2.77 Å.", "In HSE06 some of the charge is in a band at a charge of 0, so that state is left out.", "This method can miss carriers that trap themselves on low-spin Co in its oxides, so it may miss one on Ru here, and a shallow level may in truth be deep. At a charge of −1 the extra electrons spread widely from each of the search's usual starting structures that settled in PBEsol, whose conduction band lies too low. So four distorted starting structures were relaxed again at a k-point where that band lies 0.18 eV higher. None gave a settled structure with those electrons localised in the gap. A DX centre isn't ruled out.", "These further numbers aren't settled. A state at a charge of 0 isn't counted, since some of the charge is in a band. If it is counted, then by HSE06's own states, at +1 and 0, (+1/0) lies 0.06 eV inside the conduction band. The energy of so spread an electron depends on the cell. At its one k-point, the perfect crystal's lowest empty level lies 0.38 eV above the conduction-band bottom, and the electron gains up to 0.19 eV by exchange with itself."]}, "run_times": {"this_property": ["Our DFT code, r²SCAN single point (6 atoms, 5×5×5 k-mesh): 5 s on 4 vCPUs (AMD EPYC).", "Our DFT code, HSE06 single point with band energies (6 atoms, 6×6×6 k-mesh, bands at 5 k-points): 66 s on 16 vCPUs (AMD EPYC).", "Our DFT code, r²SCAN single point with band energies (6 atoms, 6×6×6 k-mesh, bands at 4 k-points): 6 s on 4 vCPUs (AMD EPYC).", "Our DFT code, r²SCAN DFPT Γ-point phonons, permittivity and Born charges with their ground state (6 atoms, 256 k-points, 11×11×11 k-mesh for the density and further k-points of its own for the field's response): 62 s on 16 vCPUs (AMD EPYC).", "pydefect, finite-size charge corrections, 8 runs: 2 to 3 s each on 4 vCPUs (AMD EPYC), summing to 22 s.", "Its runs, timed or not, include those on the perfect crystal, and the semilocal search for the defect's structures."]}}